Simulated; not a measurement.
{"step": "BOH* → OH* + B*", "face": "W(110)", "about": "Part of a network of reactions for the thermal atomic layer deposition of W on itself. The slab was cut from the crystal at rev-vdW-DF2's lattice (a = 3.172 Å), and is 6.7 Å thick, with its lowest 50% of atoms held. In rev-vdW-DF2's tests of this slab with Cl, CO and an adatom, a finer k-mesh than the energies' moved an energy of adsorption by up to 0.04 eV (2.1%), a wider cell (where the site was the same) by 0.010 eV (0.5%), and more held layers by 0.02 eV (0.8%), where the percentages are of those energies' mean size.", "method": "Plane-wave PAW DFT in our DFT code. rev-vdW-DF2 made the structures and vibrations, from starts that learned potentials proposed, and r²SCAN+rVV10, optB88-vdW and RPBE are single points on those structures. optB88-vdW is close kin to rev-vdW-DF2, so their agreement shows little, and RPBE has no dispersion, so it binds large fragments too weakly. A star marks what is adsorbed. Each fragment is alone in its cell on a clean face, where a film that grows is crowded and rough. Energies are electronic, with no zero-point energy unless they say so. The slab is W64, with its lowest 32 atoms held, in a cell of 1.14 nm² by 22.5 Å, with a dipole correction. Its k-mesh is 3×3 for structures and 3×3 for energies, which are extrapolated from a Gaussian smearing of 0.2 eV. Each energy had a search for lower electronic states. rev-vdW-DF2's also tested for a magnet, and the other methods have spin only where it found one. Wavenumbers are with the slab held still, so by the reduced mass the stretch of a bond to one of its atoms is too low, by up to about half where that atom is much the lighter. Reactants and products are each at their lowest found, and apart, from runs that aren't among those timed here. Atoms count as bonded within 1.22 times the sum of their covalent radii plus 0.1 Å, and hollows of different stacking aren't told apart.", "search": "The learned potential PET-MAD began 18 scans and 40 guesses with the bonds half made, and refined the lowest, which it also tried at 24 other places. Another learned potential climbed from 32 copies of the lowest tops. DFT tried 2 of the lowest paths, and a lower one may exist. Moves between sites and conformers are taken to be faster than the step. One calculator jumped between all these structures, which is the likely cause of any warning on its trajectory's energy.", "known_errors": ["Against 15 barriers of small molecules on Ru, Rh, Ir and NiAl, derived from measurements (three are those of functionals that match molecular beams, one of them RPBE), the mean absolute error was 0.41 eV (46% of the mean size) in rev-vdW-DF2, 0.50 (55%) in r²SCAN+rVV10, 0.35 (39%) in optB88-vdW and 0.16 (18%) in RPBE. On average rev-vdW-DF2 put the 7 from the gas 0.56 eV (77%) too low, the 5 splittings on the surface 0.29 eV (31%) too low and the 3 recombinations 0.28 eV (22%) too high. In rev-vdW-DF2, 29 differences between them of over 0.2 eV (0.87 on average) were 58% off, and 86% had the right sign. So rev-vdW-DF2 missed our pass mark (0.2 eV and 25%, with differences under 50% off and 85% right in sign). RPBE met it. Trends between faces are barely tested. No measured case had a halogen, a precursor or a large ligand, or was on Mo or a silicide.", "A random 162 steps were searched again on PET-MAD alone, about three times as hard and from another seed. In rev-vdW-DF2 its top was over 0.1 eV lower (about 14% of a typical barrier) in 24, and that much higher in 11. Only 10 of the lower ones were converged saddles that lead to the products, and those were at most 0.5 eV lower.", "As a test of the program alone, VASP made r²SCAN+rVV10 single points on the same structures for 1099 steps of smaller fragments without spin. Its barriers differed from our DFT code's by a mean 0.004 eV (0.6% of their mean size), and by at most 0.03."], "outcome": "The top is a saddle that was converged on DFT's forces, with a negative curvature along its mode. DFT relaxations from its two sides gave the structures before and after it. Those could stop at 0.05 eV/Å, so either may be a shelf and no true minimum.", "top_above_the_reactants_eV": {"rev-vdW-DF2": 1.23, "r²SCAN+rVV10": 1.23, "optB88-vdW": 1.24, "RPBE": 1.34, "range": "0.11 eV, 9% of their mean size (0.01 eV without RPBE)"}, "reaction_energy_eV": {"rev-vdW-DF2": 0.09, "r²SCAN+rVV10": -0.12, "optB88-vdW": 0.12, "RPBE": 0.38, "range": "0.50 eV, 282% of their mean size (0.24 eV without RPBE)", "signs": "differ"}, "rates": {"about": "By transition-state theory, at kT/h over the highest in free energy of the top and the two sides, with no tunnelling, diffusion or count of equivalent paths. Where two fragments meet, a constant is per site, and is to be multiplied by both coverages. The adsorbate's atoms vibrate harmonically on a rigid slab, with imaginary modes and those under 50 cm⁻¹ raised to that, which understates the entropy of what is loosely bound.", "°C": [200, 300, 400], "forward": {"rev-vdW-DF2_zero_point_change_to_the_top_eV": -0.02, "rev-vdW-DF2_prefactor_over_the_top_at_300_°C_per_s": "5.8e+11", "log10_rate_constant_per_s": {"rev-vdW-DF2": [-1.2, 1.1, 2.7], "r²SCAN+rVV10": [-1.2, 1.1, 2.7], "optB88-vdW": [-1.2, 1.0, 2.6], "RPBE": [-2.3, 0.1, 1.8], "range": [1.1, 1.0, 0.9], "range_without_RPBE": [0.0, 0.1, 0.1]}}, "backward": {"rev-vdW-DF2_zero_point_change_to_the_top_eV": -0.02, "rev-vdW-DF2_prefactor_over_the_top_at_300_°C_per_s": "8.9e+12", "log10_rate_constant_per_s": {"rev-vdW-DF2": [1.0, 3.1, 4.6], "r²SCAN+rVV10": [-1.2, 1.3, 3.1], "optB88-vdW": [1.2, 3.3, 4.8], "RPBE": [2.9, 4.7, 5.9], "range": [4.1, 3.4, 2.8], "range_without_RPBE": [2.4, 2.0, 1.7]}}}, "in_rev-vdW-DF2": {"apart": {"BOH*": "B to 4 W", "B*": "B to 4 W", "OH*": "O to 3 W"}, "along_the_path": {"before": {"eV_against_the_top_on_the_structures_mesh": -1.24, "parting_B1–O2_Å": 1.37, "bonded": "B to 4 W"}, "top": {"eV_against_the_top_on_the_structures_mesh": 0.0, "parting_B1–O2_Å": 2.17, "bonded": "B to 4 W; O to 1 W"}, "after": {"eV_against_the_top_on_the_structures_mesh": -1.06, "parting_B1–O2_Å": 3.5, "bonded": "B to 4 W; O to 2 W"}}, "at_the_top": {"bonds_to_the_slab_Å": {"B1–W(s)": [2.12, 2.12, 2.44, 2.46], "O2–W(s)": [2.02]}, "own_bonds_Å": {"O2–H3": 0.98}, "bader_charge_e": -1.03, "bader_charges_e": {"B1": -0.51, "O2": -1.07, "H3": 0.55}, "work_function_eV": {"clean": 5.02, "with_it": 5.01}, "d_band_centre_of_the_bonded_atoms_when_clean_eV": 0.0, "largest_move_of_a_slab_atom_Å": 0.24, "wavenumbers_cm-1": "312i 147 245 466 485 528 579 684 3612", "structure_Å": "B1 0.00 0.00 1.23; O2 -1.59 1.09 2.23; H3 -1.14 1.85 2.66; W(s) 1.78 -1.26 0.09; W(s) 0.98 1.40 -0.03; W(s) -0.99 -1.39 -0.03; W(s) -1.81 1.29 0.24"}}, "run_times": ["a search for a fragment's poses with the learned potential PET-MAD (67 atoms): 103 s on 16 vCPUs (Intel Xeon).", "a search for a step's saddles with the learned potential PET-MAD (67 atoms): 638 s on 16 vCPUs (AMD EPYC).", "rev-vdW-DF2 search for a saddle and its ends in our DFT code, with the learned potential PET-MAD choosing the steps (67 atoms): 1,979 s on 16 vCPUs (Intel Xeon).", "rev-vdW-DF2 relaxation of a slab in our DFT code (64 atoms): 78 s on 16 vCPUs (Intel Xeon).", "rev-vdW-DF2 single point on a slab in our DFT code, with a search for lower electronic states, 3 runs (64 to 67 atoms): 35 to 337 s each on 16 vCPUs (AMD EPYC).", "r²SCAN+rVV10 single point on a slab in our DFT code, with a search for lower electronic states, 2 runs (64 to 67 atoms): 196 to 396 s each on 16 vCPUs (Intel Xeon).", "optB88-vdW single point on a slab in our DFT code, with a search for lower electronic states, 2 runs (64 to 67 atoms): 75 to 95 s each on 16 vCPUs (AMD EPYC, Intel Xeon).", "RPBE single point on a slab in our DFT code, with a search for lower electronic states, 2 runs (64 to 67 atoms): 36 to 56 s each on 16 vCPUs (AMD EPYC, Intel Xeon).", "searches for saddles and their ends with a learned potential, and not DFT (67 atoms): 17 s on one shared H100.", "rev-vdW-DF2 force constants of an adsorbate by finite differences in our DFT code (67 atoms): 808 s on 16 vCPUs (AMD EPYC)."]}